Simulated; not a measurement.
{"formula": "Mg2ICl3", "space_group": "P-3m1", "property": "spin–orbit splittings at the band edges", "method": {"name": "r²SCAN with spin–orbit coupling", "program": "dft", "known_error": "In our tests on 11 semiconductors with no atom heavier than tellurium, r²SCAN's split-off energies were typically 5% under the measured ones (in Carrier and Wei, arXiv:cond-mat/0403409), while its gaps are usually too narrow, and its spin splittings have had only one test against measurement (Sakano et al., arXiv:1205.3005)."}, "notes": ["The bands, and so the gap, were made self-consistent with spin–orbit coupling, with no atom moved.", "The crystal has an inversion, which with time reversal keeps every level twofold, so no band's spins are split.", "The remaining notes are on the crystal's structure and ground state.", "The gap of a halide in r²SCAN+rVV10 is typically 25 to 35% too narrow, by our tests.", "With spin–orbit coupling a gap in r²SCAN+rVV10 is usually too narrow, so it needn't be nearer the real one than the gap without."], "values": {"r²SCAN_gap_without_the_coupling_eV": 5.38, "r²SCAN_gap_with_the_coupling_eV": 5.12, "valence_top_at": "A", "conduction_bottom_at": "Γ", "valence_spin_splitting_meV": 0, "valence_spin_splitting_coefficient_α_eV_Å": 0, "conduction_spin_splitting_meV": 0, "conduction_spin_splitting_coefficient_α_eV_Å": 0}, "structure": {"cell": {"a": 7.484, "c": 6.416}, "sites": [["Mg", "1a", 0, 0, 0], ["Mg", "3e", 0.5, 0, 0], ["I", "2d", "1/3", "2/3", 0.292], ["Cl", "6i", 0.1678, 0.8322, 0.7966]], "relaxed_in": "r²SCAN+rVV10", "starting_structure": "a calculated one from the Alexandria database"}, "ground_state": {"method": "r²SCAN+rVV10", "program": "dft", "energy_above_hull_meV_per_atom": 25, "magnetic_order": "none"}, "notes_on_the_results": {"notes": ["Without the coupling, neither edge is a threefold level that lies clear of the other bands, so no split-off energy is given."]}, "run_times": {"this_property": ["r²SCAN single point, 2 runs (12 atoms): 10 s (36 k-points) and 23 s (150 k-points) on 4 vCPUs (Intel Xeon).", "r²SCAN single point with band energies, 2 runs (12 atoms, 36 k-points): 12 s (bands at 13 k-points) and 14 s (bands at 39 k-points) on 4 vCPUs (Intel Xeon).", "r²SCAN+SOC single point with band energies (12 atoms, 36 k-points, with a search for the band edges over many further k-points): 14 s on 16 vCPUs (Intel Xeon).", "Together these used 7.7 vCPU-minutes."]}}